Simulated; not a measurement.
{"formula": "CaBi2O4", "space_group": "C2/m", "property": "quasiparticle band gap", "method": {"name": "G₀W₀ from r²SCAN, without phonons or spin–orbit coupling, but for the values that name the coupling", "program": "dft", "known_error": "In our tests on nine simple compounds of Tl, Pb or Bi, G₀W₀ from r²SCAN was 0.3 eV too wide on average with spin–orbit coupling."}, "notes": ["For the gap with spin–orbit coupling, each band edge is moved as the coupling moves it in r²SCAN.", "Excitons absorb light below this gap: by some tens of meV in a covalent semiconductor, by up to several tenths of an eV in an oxide, and by 1 to 4 eV where molecular ions or separate groups, such as NO₂⁻ or VO₄³⁻, hold them.", "The DFT code gives the quasiparticle levels, and our own scripts extrapolate them in plane waves and k-points and interpolate them onto a denser mesh of k-points.", "Coordinates of k are in the reciprocal axes of the conventional cell."], "values": {"band_gap_eV": 3.28, "gap_type": "indirect", "valence_top_at": "Γ", "conduction_bottom_at": "zone-boundary point k = (1, 0, 0)", "least_direct_gap_eV": 3.54, "least_direct_gap_at": "zone-boundary point k = (1, 0, 0)", "numerical_error_eV": 0.09, "quasiparticle_weight_at_valence_top": 0.76, "quasiparticle_weight_at_conduction_bottom": 0.83, "gap_between_the_same_states_in_r²SCAN_eV": 2.24, "gap_between_the_same_states_with_bare_exchange_eV": 9.1, "band_gap_with_spin_orbit_eV": 3.21, "least_direct_gap_with_spin_orbit_eV": 3.47}, "structure": {"cell": {"a": 11.241, "b": 3.519, "c": 6.653, "beta": 112.82}, "sites": [["Ca", "2a", 0, 0, 0], ["Bi", "4i", 0.2131, 0, 0.7294], ["O", "4i", 0.1831, 0, 0.3236], ["O", "4i", 0.368, 0, 0.0434]], "relaxed_in": "r²SCAN", "starting_structure": "a calculated one from the Alexandria database"}, "ground_state": {"method": "r²SCAN", "program": "dft", "energy_above_hull_meV_per_atom": 27, "band_gap_eV": 2.24, "band_gap_with_spin_orbit_eV": 2.17, "magnetic_order": "none"}, "notes_on_the_results": {"notes": ["On 72 k-points, with the screening and the empty bands cut off at 100 eV, G₀W₀'s gap is an unconverged 2.90 eV. Extrapolating the mesh, from 32 and 72 points, changes that by 0.00 eV. Extrapolating the basis, by runs with harder PAW files and cutoffs of up to 260 eV on a coarser mesh, and by a remainder that is fitted to higher cutoffs in small cells, changes it by +0.38 eV. The numerical error is about ±0.09 eV, mostly from the basis.", "The remaining notes are on the crystal's structure and ground state.", "The crystal lies 27 meV per atom above another structure of this formula, one from the Materials Project in space group C2/c."]}, "run_times": {"this_property": ["G₀W₀@r²SCAN quasiparticle energies with their ground state, 5 runs (7 atoms): from 8 s (6 k-points, 307 bands, 100 eV screening cutoff) to 41 s (6 k-points, 1,195 bands, 260 eV screening cutoff) on 4 vCPUs (Intel Xeon), summing to 2.0 min.", "G₀W₀@r²SCAN quasiparticle energies with their ground state (7 atoms, 72 k-points, 307 bands, 100 eV screening cutoff): 8 s on 16 vCPUs (AMD EPYC).", "r²SCAN single point with band energies, 2 runs (7 atoms, 80 k-points): 6 s (bands at 1 k-point) and 7 s (bands at 28 k-points) on 4 vCPUs (Intel Xeon).", "r²SCAN+SOC single point with band energies (7 atoms, 80 k-points, with a search for the band edges over many further k-points): 19 s on 16 vCPUs (Intel Xeon).", "Together these used 16 vCPU-minutes."]}}